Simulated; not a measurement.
{"title": "H₂O breaking the Ge–Ge back bond of (*Ge)(*GeH)GeF₂, on Ge(110), with one H on each top Ge atom (after 1 HF)", "sort": "cleavage of a back bond", "process": "chemical etching, by neutral molecules or atoms in a vacuum, with no ions, light or solvent", "equation": "(*Ge)(*GeH)GeF₂ + H₂O(g) → (*GeH)GeF₂(OH) + *GeH", "notation": "A star marks an atom that is bound to the rest of the solid, a dot a dangling bond, and (g) one molecule or atom in the gas.", "surface": "Ge(110), with one H on each top Ge atom. On the reacting Ge atom, F took the place of H. The surface had already been through (*Ge)(*GeH)₂GeF + HF(g) → (*Ge)(*GeH)GeF₂ + *GeH₂. Each earlier step gave the lowest such product that a search found, whatever its barrier.", "molecules": ["H₂O, water"], "series": [{"series": "A molecule breaks one of a surface atom's bonds (the proton's relay: none; the surface: Ge(110), with one H on each top Ge atom; the site: 1; the bond: to *Ge (a back bond); the atom's end groups: F₂; the atom's bonds to the solid: 2; the earlier steps: 1 × HF)", "what_changes": "the etchant", "here": "H₂O"}, {"series": "A molecule breaks one of a surface atom's bonds (the etchant: H₂O; the proton's relay: none; the surface: Ge(110), with one H on each top Ge atom; the site: 1; the atom's end groups: F₂; the atom's bonds to the solid: 2; the earlier steps: 1 × HF; the kind of bond: one to the solid)", "what_changes": "the bond", "here": "to *Ge (a back bond)"}, {"series": "A molecule breaks one of a surface atom's bonds (the etchant: H₂O; the proton's relay: none; the atom's end groups: F₂; the atom's bonds to the solid: 2; the earlier steps: 1 × HF; the kind of bond: one to the solid)", "what_changes": "the surface and its site, and where an atom has unlike bonds the one that breaks", "here": "Ge(110), with one H on each top Ge atom; site 1; (*Ge)(*GeH)GeF₂; bond to *Ge (a back bond)"}, {"series": "A molecule breaks one of a surface atom's bonds (the etchant: H₂O; the proton's relay: none; the surface: Ge(110), with one H on each top Ge atom; the site: 1; the atom's end groups at first: F; the kind of bond: one to the solid; the earlier steps' gas: HF)", "what_changes": "the number of earlier steps on that atom, and where an atom has unlike bonds the one that breaks", "here": "1, (*Ge)(*GeH)GeF₂, bond to *Ge (a back bond)"}], "method": {"slab": "The slab was cut from the bulk crystal, with 5 atomic layers and an H-capped back. The lowest layer and its H are held. For this record DFT relaxed all but the 24 held atoms of the slab's 86 (Ge₆₀H₂₄F₂), in a periodic cell of 12.00 by 11.31 Å at 90° (1.36 nm²) that is 25 Å high. The cell's sides and the held atoms' places were set beforehand, with our DFT code, another plane-wave PAW code.", "dft": "Plane-wave PAW DFT in VASP 6.6.1, with a cutoff of 500 eV, a 2×2 mesh of k-points shifted from Γ by 0.5 and 0.5 of a step, Gaussian smearing of 0.01 eV and a dipole correction. Each gas is one molecule in a box, at the same cutoff. The PAW datasets are VASP's F_GW_new, Ge_GW, Ge_d, H_GW and O_GW_new, whose projectors are applied in real space on slabs. Of an element's two, the one with the d shell as valence is for its atoms in the bonds that the search named, those that leave, those bound to N, O or F before the step, and a gas's. Structures were converged on r²SCAN+rVV10's own forces, to 0.03 eV/Å unless a doubt says otherwise, by our optimiser, in which a learned potential only chooses the next point. Each energy is then a single point from a fresh start, with its total moment held at a whole number. Where a closed shell on a slab had orbitals that polarise easily, or a narrow gap, a start with opposed moments was tried too, and a triplet if that won, if the gap was narrow or, in r²SCAN+rVV10, if one atom had filled and empty levels close together. A molecule with a small gap was tried at other total moments. Other methods began from r²SCAN+rVV10's moments, and on a slab kept an open shell's total. The lowest state is given, and that search can miss a lower one. The values in HSE06-D3(BJ), rev-vdW-DF2 and RPBE are such single points on r²SCAN+rVV10's structures, and not those methods' own minima or saddles. RPBE has no dispersion term, so can put a state that dispersion binds, as it does a large adsorbed molecule, far too high. Short launches in RPBE start each run, seed its spins, and print the charges of r²SCAN+rVV10's orbitals, which they then hold still. Their energies and forces, of which VASP can warn, aren't used. HSE06's exact exchange is on VASP's coarser grid (PRECFOCK = Fast), which by an estimate puts about 1% of such cases off by 0.02 to 0.05 eV, or over 10% of a small value.", "search": "Paths were searched with the potential PET-MAD (PET-MAD-S 1.6, learned from r²SCAN without spin), with D3(BJ) added. From 1 choice of reacting atoms it relaxed 101 poses with the bonds half made, tried to climb from 7 of them to saddles, and drove the bonds from 10 other starts, and found 7 paths, repeats included. 3 of the lowest paths were then tried in DFT. The record gives one that runs downhill from the gas if there is one, and otherwise the lowest, preferring those without side reactions. Each saddle has a negative curvature in DFT, and was followed down on both sides. A lower path, or another reaction altogether, may exist. Any barrier between the gas and the path's start wasn't searched for in DFT. Beside those counts, a second search from 26 new starts, with another learned potential, offered DFT one further path. The path that is given came from it. The lowest product was also sought by a second search, from new starts.", "clusters": "A value “on a cluster” is the slab's in HSE06-D3(BJ), plus the named method's less HSE06-D3(BJ)'s on H18F2Ge7O, which is cut from each structure around the reacting atoms, with H on its 13 cut bonds. A gas is its own cluster. Those runs are PySCF's, all-electron and scalar-relativistic (X2C), with density fitting and no counterpoise correction. The functionals are in x2c-TZVPPall with added diffuse functions, and the VV10 and rVV10 terms are evaluated on densities that were converged without them. Whatever the cluster leaves out, such as most of a molecule's binding by dispersion, stays the hybrid's. As a test of the cut, the change from r²SCAN+rVV10 to HSE06-D3(BJ) in the reaction energy differs by 0.00 eV between cluster and slab, or 1% of that value. In six steps of deposition, ωB97M-V's values on a cluster lay a mean 0.07 eV (6%) from its values on the whole slab in our DFT code, mostly binding more, and 0.19 eV (25%) for one adsorption.", "zero_point_terms": "They are harmonic, from the vibrations of 12 atoms at and around the reacting bonds, with all the others held. DFT's are from central differences of 0.03 Å, which soften the turning of an X–H, so that a free H₂'s or HF's reads up to about 200i cm⁻¹. "}, "known_errors": ["Where 17 saddles from the same search were set against experiments, mostly for small molecules on silicon and metals, r²SCAN+rVV10's energy from the gas was off by 0.38 eV on average (70% of their mean size), and too low in 16. Against seven measured activation energies of eliminations from silanes, halodisilanes and germanes in the gas, r²SCAN+rVV10 with zero-point terms was off by 0.18 eV on average (8%), and missed our mark on the changes between like reactions (0.28 eV off, or about 100% of their mean size). On those molecules ωB97M-V (7%) and CCSD(T) (5%) met our marks. The highest step of one atom's removal didn't predict the measured activation energies of eight whole etches of Si and SiO₂, and missed our mark. Three of those, all by halogens or their atoms, had a stage for which no path to a stable product was found, and the other five were off by 0.8 eV on average (about 80%). These checks, and any counts of repeated searches, are from calculations in our DFT code, another code. The quickest 26 of 28 steps that were searched afresh in both codes had the same sort of outcome, though in one a search found only a part of the path. Their r²SCAN+rVV10 barriers and other energies differed by a mean 0.018 eV (under 2%), and by at most 0.05 eV but for two reaction energies (0.13 and 0.28 eV), whose searches probably found different products. The other 2 weren't compared.", "In a random 44 steps with a whole barrier, a harder search from another seed moved that by a mean 0.04 eV (3%), and lowered no highest saddle by over 0.05 eV, but in two it found only a barrier 0.3 or 0.5 eV (5 or 48%) higher. Of eight with a partial or stray path, it lowered one by 1.05 eV (75% of those barriers' mean). Of 11 with no barrier, it gave a saddle in one. ", "Energies are electronic ones, extrapolated to no smearing, with no zero-point, thermal or entropy terms and no spin–orbit coupling. They hold for this slab and coverage, and the slab's size wasn't varied for this case.", "A surface that earlier steps prepared may not be in its lowest form. ", "An earlier step can leave the site far uphill, by up to 4 eV on diamond and SiC and about 1 eV on H-ended (110) faces of Si and Ge. The next step can relieve that strain, which may then be half or more of its reaction energy."], "doubts": ["Some of these results are doubtful; see the notes after them."], "reacting_bonds": {"mechanism_searched": "The reacting Ge atom gains OH, and the Ge atom from which it parts gains H.", "site_and_mechanism": "directly", "bonds_to_form": ["Ge49–O87", "Ge45–H88"], "bonds_to_break": ["O87–H88", "Ge49–Ge45"]}, "outcome": "One saddle was found on the path.", "values": [{"quantity": "barrier, for a part of the step", "definition": "The energy of the saddle less that of the path's start.", "eV": {"r²SCAN+rVV10": 1.02, "HSE06-D3(BJ)": 1.06, "rev-vdW-DF2": 0.83, "RPBE": 0.82, "ωB97M-V on a cluster": 1.14}, "agreement": "The slab's 3 methods with dispersion span 0.23 eV, or 23% of r²SCAN+rVV10's value.", "zero_point_term_to_add_eV": {"r²SCAN+rVV10": 0.01}}, {"quantity": "saddle's energy from the gas, for a part of the step", "definition": "The energy of the saddle less that of the reactants apart. It's negative where the saddle lies below the gas's level.", "eV": {"r²SCAN+rVV10": 0.73, "HSE06-D3(BJ)": 0.81, "rev-vdW-DF2": 0.61, "RPBE": 0.88, "ωB97M-V on a cluster": 0.95}, "agreement": "The slab's 3 methods with dispersion agree on the sign, and span 0.20 eV, or 27% of r²SCAN+rVV10's value. RPBE, without dispersion, has the same sign as r²SCAN+rVV10.", "zero_point_term_to_add_eV": {"r²SCAN+rVV10": 0.07}}, {"quantity": "reverse barrier, for a part of the step", "definition": "The energy of the saddle less that of the path's end.", "eV": {"r²SCAN+rVV10": 1.0, "HSE06-D3(BJ)": 0.99, "rev-vdW-DF2": 0.81, "RPBE": 1.09, "ωB97M-V on a cluster": 1.25}, "agreement": "The slab's 3 methods with dispersion span 0.19 eV, or 19% of r²SCAN+rVV10's value.", "zero_point_term_to_add_eV": {"r²SCAN+rVV10": 0.08}}, {"quantity": "largest rise, for a part of the step", "definition": "Each method's own largest rise from one state to a later one, between the reactants and the products, among the states that it calculated. In r²SCAN+rVV10 it's from the path's start to the saddle.", "eV": {"r²SCAN+rVV10": 1.02, "HSE06-D3(BJ)": 1.06, "rev-vdW-DF2": 0.83, "RPBE": 0.88, "ωB97M-V on a cluster": 1.14}, "agreement": "The slab's 3 methods with dispersion span 0.23 eV, or 23% of r²SCAN+rVV10's value.", "zero_point_term_to_add_eV": {"r²SCAN+rVV10": 0.01}}, {"quantity": "adsorption energy", "definition": "The energy of the path's start less that of the reactants apart. It's negative where the gas binds, before it reacts. Only places near the reacting sites were searched.", "eV": {"r²SCAN+rVV10": -0.29, "HSE06-D3(BJ)": -0.25, "rev-vdW-DF2": -0.21, "RPBE": 0.06, "ωB97M-V on a cluster": -0.19}, "agreement": "The slab's 3 methods with dispersion agree on the sign, and span 0.08 eV, or 28% of r²SCAN+rVV10's value. RPBE, without dispersion, has the opposite sign to r²SCAN+rVV10.", "zero_point_term_to_add_eV": {"r²SCAN+rVV10": 0.06}}, {"quantity": "reaction energy", "definition": "The energy of the path's end less that of the reactants apart. It's negative where the step releases energy. The product is the minimum in which this path ends, and may not be the lowest.", "eV": {"r²SCAN+rVV10": -0.26, "HSE06-D3(BJ)": -0.19, "rev-vdW-DF2": -0.2, "RPBE": -0.21, "ωB97M-V on a cluster": -0.29}, "agreement": "The slab's 3 methods with dispersion agree on the sign, and span 0.07 eV, or 27% of r²SCAN+rVV10's value. RPBE, without dispersion, has the same sign as r²SCAN+rVV10.", "zero_point_term_to_add_eV": {"r²SCAN+rVV10": -0.01}}], "notes": ["Where two minima follow each other on the path, the saddle between them wasn't located. They can differ in conformation or in bonding.", "A separate search over sites and conformers found no product of this equation alone that lies more than 0.05 eV below this path's.", "No rate is given, since the barrier or the vibrations that were calculated don't support one."], "states": {"about": "All of these are r²SCAN+rVV10's, unless a key names another method. An atom's number is its place in the cell, and a bonded neighbour is any atom within about 1.3 times the sum of the covalent radii, which at a saddle can be a mere contact. Energies count from the surface before the step, with any arriving gas far away. An imaginary wavenumber is from DFT's curvature along a direction that the optimiser's model gave, so its size is roughly a lower limit. Stiff vibrations are the harmonic ones above 1300 cm⁻¹, of the atoms around the reacting bonds alone. A slab's gap and edges are those of the whole thin slab at its k-points, surface states and underside included, so they aren't the material's own. Those points omit Γ, so they can overstate even the slab's gap, and serve only to compare states. Where a molecule has no bound empty level, its LUMO is a state of its box. The dipole is the whole cell's, and is positive where its positive end is on top. Bader's charges are left out where their basins were doubtful, and on a slab with covalent bonds between like atoms, where their signs can mislead. Hirshfeld's are on another scale, and are usually several times smaller. ", "in_order": [{"state": "the surface before the step", "is": "a minimum", "lengths_Å": {"Ge49–Ge45": 2.44}, "stiff_vibrations_per_cm": [2085], "bonded_neighbours_Å": {"Ge45": "Ge37 2.44, Ge49 2.44, Ge28 2.45, Ge39 2.46", "Ge49": "F85 1.76, F84 1.77, Ge45 2.44, Ge57 2.46"}, "hirshfeld_charges_e": {"Ge45": -0.01, "Ge49": 0.33}, "gap_eV": {"r²SCAN+rVV10": 2.05, "HSE06-D3(BJ)": 2.4}, "band_edges_from_the_vacuum_eV": {"r²SCAN+rVV10": {"highest_filled": -5.24, "lowest_empty": -3.19}, "HSE06-D3(BJ)": {"highest_filled": -5.42, "lowest_empty": -3.01}}, "dipole_e_Å": -0.22}, {"state": "the arriving gas", "is": "a molecule of H₂O", "lengths_Å": {"O87–H88": 0.96}, "stiff_vibrations_per_cm": [1629, 3778, 3882], "bonded_neighbours_Å": {"O87": "H88 0.96, H89 0.96", "H88": "O87 0.96"}, "hirshfeld_charges_e": {"O87": -0.31, "H88": 0.15}, "homo_lumo_gap_eV": {"r²SCAN+rVV10": 7.19, "HSE06-D3(BJ)": 7.95}}, {"state": "the path's start", "is": "a minimum", "energy_eV": -0.29, "lengths_Å": {"Ge49–O87": 3.88, "Ge45–H88": 5.19, "O87–H88": 0.96, "Ge49–Ge45": 2.46}, "stiff_vibrations_per_cm": [1655, 2086, 3714, 3838], "bonded_neighbours_Å": {"Ge45": "Ge37 2.44, Ge39 2.45, Ge49 2.46, Ge28 2.47", "Ge49": "F85 1.78, F84 1.79, H86 1.94, Ge57 2.44, Ge45 2.46", "O87": "H88 0.96, H89 0.97", "H88": "O87 0.96"}, "hirshfeld_charges_e": {"Ge45": 0.0, "Ge49": 0.31, "O87": -0.31, "H88": 0.14}, "gap_eV": {"r²SCAN+rVV10": 2.04, "HSE06-D3(BJ)": 2.4}, "dipole_e_Å": -0.39, "other_bonds_since_the_reactants": "Ge49–H86 formed"}, {"state": "intermediate 1", "is": "a minimum", "energy_eV": 0.14, "lengths_Å": {"Ge49–O87": 2.32, "Ge45–H88": 3.53, "O87–H88": 0.97, "Ge49–Ge45": 2.58}, "other_bonds_since_the_reactants": "Ge49–H86 formed"}, {"state": "the saddle", "is": "a saddle", "energy_eV": 0.73, "lengths_Å": {"Ge49–O87": 2.02, "Ge45–H88": 2.34, "O87–H88": 1.0, "Ge49–Ge45": 3.45}, "angles_deg": {"H88–O87–Ge49": 101, "Ge45–Ge49–O87": 67, "O87–H88–Ge45": 148, "Ge49–Ge45–H88": 44}, "stiff_vibrations_per_cm": [1554, 2037, 3101, 3654], "bonded_neighbours_Å": {"Ge45": "Ge39 2.46, Ge28 2.48, Ge37 2.49", "Ge49": "F85 1.74, F84 1.77, O87 2.02, Ge57 2.47", "O87": "H89 0.97, H88 1.00, Ge49 2.02", "H88": "O87 1.00"}, "hirshfeld_charges_e": {"Ge45": -0.08, "Ge49": 0.44, "O87": -0.14, "H88": 0.11}, "gap_eV": {"r²SCAN+rVV10": 1.41, "HSE06-D3(BJ)": 1.79}, "dipole_e_Å": -0.17}, {"state": "intermediate 2", "is": "a minimum", "energy_eV": 0.56, "lengths_Å": {"Ge49–O87": 1.92, "Ge45–H88": 2.0, "O87–H88": 1.09, "Ge49–Ge45": 4.11}}, {"state": "the path's end", "is": "a minimum", "energy_eV": -0.26, "lengths_Å": {"Ge49–O87": 1.77, "Ge45–H88": 1.53, "O87–H88": 2.57, "Ge49–Ge45": 4.58}, "stiff_vibrations_per_cm": [2070, 2105, 3759], "bonded_neighbours_Å": {"Ge45": "H88 1.53, Ge28 2.43, Ge39 2.43, Ge37 2.44", "Ge49": "F85 1.74, F84 1.75, O87 1.77, Ge57 2.43", "O87": "H89 0.97, Ge49 1.77", "H88": "Ge45 1.53"}, "hirshfeld_charges_e": {"Ge45": 0.05, "Ge49": 0.48, "O87": -0.3, "H88": -0.06}, "gap_eV": {"r²SCAN+rVV10": 2.09, "HSE06-D3(BJ)": 2.45}, "dipole_e_Å": -0.44}]}, "structures": {"about": "Positions in Å of the reacting groups and the atoms that hold them, with the vacuum along +z. The minima and saddles are r²SCAN+rVV10's. The slab is periodic in its plane, so two bonded atoms may be printed a cell apart.", "the path's start": "Ge28 6.00 1.40 11.30; Ge37 3.99 -1.46 13.27; Ge39 8.06 -1.51 13.29; Ge45 6.04 -0.12 13.25; Ge49 6.49 1.04 15.36; Ge57 8.09 2.88 15.28; F84 7.58 -0.09 16.20; F85 5.26 0.85 16.64; H86 5.15 2.29 14.72; O87 5.88 -1.65 18.10; H88 6.83 -1.54 18.18; H89 5.60 -0.81 17.70", "the saddle": "Ge28 5.99 1.36 11.34; Ge37 4.12 -1.38 13.23; Ge39 7.93 -1.38 13.23; Ge45 6.05 0.17 13.52; Ge49 6.66 1.73 16.54; Ge57 8.35 3.01 15.29; F84 7.59 0.49 17.39; F85 6.03 2.57 17.93; H86 5.20 2.53 15.47; O87 5.16 0.37 16.62; H88 5.11 0.09 15.66; H89 5.48 -0.39 17.12", "the path's end": "Ge28 5.99 1.41 11.22; Ge37 4.01 -1.43 13.24; Ge39 8.01 -1.43 13.23; Ge45 6.02 -0.04 13.17; Ge49 6.93 2.10 17.12; Ge57 8.35 3.05 15.39; F84 8.08 1.76 18.38; F85 5.86 3.21 17.93; H86 5.24 2.38 15.44; O87 6.07 0.56 16.97; H88 6.06 0.85 14.42; H89 6.36 -0.02 17.69"}, "notes_on_the_results": {"doubts": ["O87–H88 parted between intermediate 2 and the path's end, where no saddle was located, so the saddles given are those of other parts of the step.", "Intermediate 1 lies 0.43 eV above the path's start. No path up to it was converged, so a higher saddle may lie there."]}, "run_times": ["search for the lowest product with the learned potential PET-MAD and D3(BJ), 2 runs (86 to 89 atoms): 179 to 371 s each on 16 vCPUs (AMD EPYC, Intel Xeon).", "relaxations with the learned potential PET-MAD and D3(BJ) (86 atoms): 174 s on 8 vCPUs (AMD EPYC).", "search for the step's paths with the learned potential PET-MAD and D3(BJ) (89 atoms): 3,158 s on 16 vCPUs (AMD EPYC).", "starts for a second search with the learned potential PET-MAD and D3(BJ) (89 atoms): 303 s on 8 vCPUs (AMD EPYC).", "searches for saddles and their ends with a learned potential, and not DFT (89 atoms): 139 s on one shared H100.", "single points on a second search's paths with the learned potential PET-MAD and D3(BJ) (89 atoms): 60 s on 4 vCPUs (AMD EPYC).", "first guesses at the step's saddles with the learned potential PET-MAD and D3(BJ) (89 atoms): 183 s on 16 vCPUs (Intel Xeon).", "relaxations with a learned potential, and not DFT (89 atoms): 71 s on one shared H100.", "checks of the proposed structures with the learned potential PET-MAD and D3(BJ) (89 atoms): 15 s on 8 vCPUs (Intel Xeon).", "single points of a molecule or a capped cluster in HSE06-D3(BJ), ωB97M-V, r²SCAN+rVV10, in a triple-zeta basis, in PySCF, 4 runs (25 to 28 atoms): 328 to 485 s each on 16 vCPUs (AMD EPYC, Intel Xeon).", "single points of a molecule or a capped cluster in HSE06-D3(BJ), ωB97M-V, r²SCAN+rVV10, in a triple-zeta basis, in PySCF (3 atoms): 12 s on 8 vCPUs (AMD EPYC)."]}